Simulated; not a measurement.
{"material": "amorphous SiO₂/largely crystalline HfO₂ with an oxide layer of 75% Ca and 25% Zr", "family": "dipole layers between amorphous silica and largely crystalline hafnia", "design": {"dopant": "Ca", "codopant": "Zr", "share": 25}, "added_cations_1e14_per_cm2": {"Ca": 5.44, "Zr": 1.81}, "method": "Learned potentials made this structure. NEP89 quenched the two films, and PET-MAD relaxed them, and then, with every mass set to 25 u, melted the middle of the stack at 5000 K, held it at 3200 K for 4.5 ps, cooled it to 1400 K in 9 ps and then to 100 K, and relaxed it. r²SCAN at 500 eV (PAW, Γ point, dipole correction) then relaxed it for up to 12 steps, towards 0.12 eV/Å. Atoms tagged 0 stayed where the potentials put them, and those tagged 2 moved as one body. The undoped stacks' and crystalline oxides' values were calculated beforehand in the DFT code, with the same PAW files. A threshold shift is the vacuum step of a blank, which is the same stack with a layer of HfO₂, less this stack's.", "check_against_measurements": "This method missed its check: for six elements, differences between mean shifts were 0.32 V off, where 0.25 was allowed and predicting no change gives 0.44. That supports a large change's direction, and not its size. The other quantities are unchecked. No measured shift was compared for Ca. No measured shift was compared for Zr.", "limits": "There is no silicon channel, gate metal or fixed charge, and the layer was put at the interface by hand. The potentials have no explicit long-range electrostatics. PET-MAD's energies favour large dipoles more than r²SCAN's do, so it probably exaggerates differences between layers. The slab's free faces can set its gap. The melt's height is fixed by an assumed volume for each oxide, which the added thickness mostly repeats.", "note": "This is one small glass. Its step scatters from glass to glass by 0.6 to 1.2 V, depending on the layer, so only the mean of many is a prediction. A state's shares are as the DFT code divides it among the atoms, and another division would give other shares.", "zero_of_the_shifts": "The blank only adds HfO₂ to HfO₂, which should shift nothing, yet its vacuum step lies 0.26 ± 0.05 V from that of the stack with no layer, for an unknown cause. So the zero of these shifts is unsure by about that much, and those from the blank were mostly more negative than the measured ones.", "threshold_shift_of_all_cells_V": {"mean": -0.646, "standard_error": 0.07, "cells": 127, "mean_from_the_stack_with_no_layer": -0.382}, "r2SCAN": {"vacuum_step_hafnia_less_silica_eV": 0.352, "slab_gap_eV": 3.136, "highest_filled_state_shares": {"O": 0.95, "Si": 0.0, "Hf": 0.05, "Ca": 0.0, "Zr": 0.0}, "lowest_empty_state_shares": {"O": 0.57, "Si": 0.39, "Hf": 0.0, "Ca": 0.03, "Zr": 0.0}, "threshold_shift_V": -2.026, "largest_force_left_eV_per_angstrom": 0.12, "dopants": {"Ca": {"effective_coordination_number": 4.86, "oxygen_bond_angstrom": 2.357, "share_of_its_oxygens_on_Si": 0.4, "share_of_its_oxygens_on_Hf": 0.64}, "Zr": {"effective_coordination_number": 4.98, "oxygen_bond_angstrom": 2.052, "share_of_its_oxygens_on_Si": 0.3, "share_of_its_oxygens_on_Hf": 0.6}}, "Si_O_Si_bridges": 43, "oxygens_on_one_Si": 10, "O_O_bonds": 0}, "structure_from_the_learned_potentials": {"cell_angstrom": [10.5, 10.5, 29.0], "elements": "O O O Si O O O Si Si Si O O O O Si O O O O O O O O O O Si Si O O O Si Si O Si O O Si O O O Si Si Si O Si O O Si O O O O O O O O Si O Si O O Si Si O Si O Si Si O Si O O O Hf O O Hf O O Hf O O O Hf O O Hf Hf Hf O O Hf Hf O O O Hf Hf O O O O O O O Hf O Hf Hf Hf O O O O O O O Hf O O Hf O O Hf O Hf O O O Hf Hf O Hf O O O O O O O O Hf Hf O Ca O O O Ca Zr Zr O Ca O O O Ca O O O Ca Ca", "tags": "100111011010110110000010100110101110001000001010011100100010110000110111221221111112122221112211212222122111121212221111221121111111212112222121111111111111111111", "positions_angstrom": [[7.314, 9.901, 10.079], [8.244, 7.063, 5.298], [1.873, 1.411, 7.117], [1.755, 4.867, 13.558], [2.925, 5.74, 12.764], [2.338, 6.171, 10.277], [1.326, 9.439, 7.386], [9.347, 5.514, 12.938], [0.063, 3.094, 9.551], [7.905, 9.722, 8.593], [7.151, 2.913, 11.239], [9.821, 8.393, 6.576], [6.153, 5.297, 11.808], [9.748, 1.911, 15.146], [4.308, 3.884, 6.506], [4.884, 9.88, 10.487], [4.438, 3.641, 10.723], [9.495, 9.501, 8.923], [7.973, 9.884, 5.382], [5.726, 4.216, 5.783], [7.394, 2.097, 5.65], [3.8, 10.243, 7.611], [8.892, 9.832, 14.726], [7.485, 3.846, 7.699], [7.341, 5.808, 9.479], [7.238, 3.66, 6.086], [0.405, 1.994, 6.866], [0.499, 0.315, 13.511], [6.374, 2.39, 15.837], [1.698, 5.361, 7.853], [6.264, 9.378, 11.213], [2.68, 9.256, 8.234], [1.77, 3.29, 9.737], [3.445, 9.522, 11.09], [9.988, 2.453, 10.991], [7.784, 0.582, 7.712], [1.443, 4.853, 6.322], [3.001, 4.612, 5.812], [5.33, 3.176, 13.184], [8.394, 4.509, 5.308], [8.338, 4.94, 8.557], [3.43, 1.327, 7.506], [1.965, 6.646, 8.792], [0.536, 7.417, 8.849], [7.171, 6.296, 11.012], [4.382, 4.26, 8.11], [9.584, 4.375, 9.462], [0.031, 8.687, 7.978], [7.431, 8.528, 7.554], [2.414, 9.594, 9.816], [1.282, 7.85, 12.27], [6.128, 9.73, 12.771], [0.649, 3.451, 6.229], [0.347, 5.81, 5.519], [8.637, 6.263, 11.684], [4.195, 2.248, 6.419], [9.213, 5.822, 5.834], [9.158, 5.789, 7.461], [5.762, 3.708, 11.736], [9.852, 1.128, 5.986], [4.819, 4.368, 17.302], [9.508, 0.718, 14.142], [8.248, 0.815, 6.158], [3.086, 7.684, 8.173], [8.273, 8.459, 6.139], [10.147, 2.132, 8.262], [2.463, 6.891, 11.73], [3.574, 3.438, 9.375], [3.798, 1.894, 8.978], [8.601, 2.662, 11.996], [2.855, 10.407, 12.283], [6.474, 7.731, 11.186], [9.185, 1.043, 21.427], [5.262, 9.879, 22.127], [7.998, 9.054, 18.496], [3.988, 2.737, 23.325], [5.461, 6.2, 21.815], [5.463, 9.275, 20.114], [4.627, 6.008, 15.148], [0.124, 3.88, 18.68], [6.85, 4.938, 15.614], [9.834, 5.626, 19.614], [3.4, 9.015, 14.669], [2.881, 7.762, 23.071], [4.856, 0.056, 16.794], [1.093, 4.413, 21.632], [5.355, 2.667, 21.785], [7.815, 1.0, 22.963], [0.424, 6.409, 21.615], [3.88, 2.449, 15.643], [1.929, 0.279, 16.698], [6.089, 9.581, 18.35], [2.641, 4.416, 22.934], [3.442, 9.717, 23.52], [8.791, 3.758, 21.08], [7.315, 6.705, 20.732], [0.023, 2.611, 21.892], [1.714, 0.928, 18.73], [6.06, 8.148, 22.616], [6.91, 5.987, 23.312], [3.847, 4.32, 21.289], [6.376, 4.385, 21.408], [1.93, 3.284, 13.489], [8.775, 9.521, 22.925], [1.187, 8.357, 22.162], [7.41, 4.364, 19.564], [3.358, 2.255, 18.566], [3.73, 4.315, 19.094], [5.174, 2.075, 17.485], [8.036, 7.621, 22.486], [8.558, 3.24, 18.445], [9.184, 2.67, 23.444], [2.959, 9.68, 18.86], [1.51, 2.746, 23.497], [1.612, 6.171, 23.376], [1.165, 0.754, 21.956], [2.394, 7.471, 17.473], [3.375, 7.716, 19.42], [6.941, 7.778, 15.739], [1.955, 4.802, 18.219], [10.272, 9.85, 21.363], [3.915, 7.79, 21.413], [0.179, 10.224, 19.467], [5.121, 3.975, 15.109], [6.199, 0.057, 23.702], [1.005, 6.262, 16.676], [9.476, 7.961, 20.897], [5.686, 3.218, 19.415], [10.316, 4.629, 16.814], [8.681, 7.231, 19.077], [5.876, 6.323, 16.731], [4.898, 8.007, 17.628], [7.947, 4.313, 22.81], [9.687, 7.287, 17.214], [6.478, 0.938, 21.398], [7.316, 5.925, 18.245], [0.86, 2.461, 20.006], [6.709, 2.752, 23.293], [9.34, 6.046, 22.822], [3.865, 0.94, 21.449], [4.066, 6.028, 23.334], [8.914, 7.958, 15.459], [2.74, 1.136, 23.095], [1.745, 5.348, 15.082], [1.598, 1.74, 12.031], [8.598, 1.304, 12.863], [4.666, 6.072, 19.578], [8.782, 3.959, 12.976], [5.253, 0.812, 14.462], [1.574, 9.094, 13.812], [3.194, 9.291, 16.77], [9.047, 6.373, 14.252], [5.164, 7.663, 13.721], [0.428, 5.313, 12.692], [3.702, 7.971, 11.661], [0.647, 8.022, 15.196], [1.509, 2.451, 15.75], [1.816, 6.808, 20.15], [0.372, 2.055, 17.68], [6.654, 0.991, 18.329], [8.459, 3.508, 16.049], [8.881, 0.938, 18.689]]}, "structure_after_r2SCAN": {"cell_angstrom": [10.5, 10.5, 29.0], "elements": "O O O Si O O O Si Si Si O O O O Si O O O O O O O O O O Si Si O O O Si Si O Si O O Si O O O Si Si Si O Si O O Si O O O O O O O O Si O Si O O Si Si O Si O Si Si O Si O O O Hf O O Hf O O Hf O O O Hf O O Hf Hf Hf O O Hf Hf O O O Hf Hf O O O O O O O Hf O Hf Hf Hf O O O O O O O Hf O O Hf O O Hf O Hf O O O Hf Hf O Hf O O O O O O O O Hf Hf O Ca O O O Ca Zr Zr O Ca O O O Ca O O O Ca Ca", "tags": "100111011010110110000010100110101110001000001010011100100010110000110111221221111112122221112211212222122111121212221111221121111111212112222121111111111111111111", "positions_angstrom": [[7.339, 9.902, 10.073], [8.244, 7.063, 5.298], [1.873, 1.411, 7.117], [1.815, 4.647, 13.371], [2.993, 5.544, 12.631], [2.385, 6.076, 10.213], [1.326, 9.439, 7.386], [9.41, 5.372, 12.86], [0.076, 3.102, 9.538], [7.905, 9.722, 8.593], [7.187, 2.876, 11.107], [9.821, 8.393, 6.576], [6.201, 5.245, 11.784], [9.804, 1.766, 14.918], [4.308, 3.884, 6.506], [4.927, 9.76, 10.406], [4.478, 3.651, 10.671], [9.495, 9.501, 8.923], [7.973, 9.884, 5.382], [5.726, 4.216, 5.783], [7.394, 2.097, 5.65], [3.8, 10.243, 7.611], [8.926, 9.678, 14.567], [7.485, 3.846, 7.699], [7.337, 5.81, 9.451], [7.238, 3.66, 6.086], [0.405, 1.994, 6.866], [0.474, 0.126, 13.256], [6.399, 2.266, 15.668], [1.698, 5.361, 7.853], [6.3, 9.333, 11.187], [2.68, 9.256, 8.234], [1.775, 3.288, 9.683], [3.508, 9.407, 11.06], [10.0, 2.402, 10.927], [7.784, 0.582, 7.712], [1.443, 4.853, 6.322], [3.001, 4.612, 5.812], [5.386, 3.038, 13.059], [8.394, 4.509, 5.308], [8.338, 4.94, 8.557], [3.43, 1.327, 7.506], [1.965, 6.646, 8.792], [0.536, 7.417, 8.849], [7.22, 6.248, 11.008], [4.382, 4.26, 8.11], [9.591, 4.373, 9.439], [0.031, 8.687, 7.978], [7.431, 8.528, 7.554], [2.43, 9.577, 9.818], [1.365, 7.71, 12.189], [6.139, 9.714, 12.72], [0.649, 3.451, 6.229], [0.347, 5.81, 5.519], [8.699, 6.16, 11.627], [4.195, 2.248, 6.419], [9.213, 5.822, 5.834], [9.158, 5.789, 7.461], [5.811, 3.657, 11.656], [9.852, 1.128, 5.986], [4.855, 4.223, 17.109], [9.523, 0.556, 13.948], [8.248, 0.815, 6.158], [3.086, 7.684, 8.173], [8.273, 8.459, 6.139], [10.147, 2.132, 8.262], [2.554, 6.761, 11.68], [3.569, 3.442, 9.369], [3.798, 1.894, 8.978], [8.603, 2.563, 11.908], [2.969, 10.298, 12.261], [6.578, 7.702, 11.196], [9.265, 0.871, 21.203], [5.342, 9.707, 21.904], [8.073, 8.856, 18.174], [4.068, 2.565, 23.102], [5.541, 6.028, 21.591], [5.554, 9.087, 19.868], [4.665, 5.893, 15.005], [0.169, 3.712, 18.45], [6.882, 4.8, 15.42], [9.892, 5.449, 19.397], [3.442, 8.821, 14.522], [2.961, 7.59, 22.848], [4.914, -0.088, 16.586], [1.173, 4.241, 21.409], [5.435, 2.495, 21.561], [7.895, 0.828, 22.74], [0.503, 6.237, 21.391], [3.903, 2.309, 15.45], [1.971, 0.1, 16.451], [6.176, 9.423, 18.109], [2.721, 4.244, 22.711], [3.522, 9.545, 23.297], [8.873, 3.583, 20.858], [7.402, 6.511, 20.506], [0.103, 2.439, 21.668], [1.754, 0.764, 18.495], [6.14, 7.976, 22.393], [6.99, 5.815, 23.089], [3.927, 4.148, 21.066], [6.455, 4.213, 21.184], [1.99, 3.072, 13.231], [8.855, 9.349, 22.702], [1.267, 8.185, 21.939], [7.489, 4.212, 19.36], [3.4, 2.102, 18.347], [3.762, 4.144, 18.904], [5.246, 1.91, 17.312], [8.116, 7.449, 22.263], [8.61, 3.081, 18.225], [9.264, 2.498, 23.221], [3.004, 9.523, 18.657], [1.59, 2.574, 23.274], [1.691, 5.999, 23.152], [1.245, 0.582, 21.733], [2.462, 7.292, 17.273], [3.458, 7.549, 19.21], [6.984, 7.604, 15.534], [2.001, 4.622, 17.977], [10.352, 9.678, 21.14], [3.995, 7.618, 21.19], [0.235, 10.061, 19.238], [5.125, 3.863, 14.97], [6.279, -0.115, 23.479], [1.082, 6.063, 16.477], [9.547, 7.803, 20.661], [5.744, 3.064, 19.184], [10.35, 4.461, 16.601], [8.757, 7.068, 18.87], [5.919, 6.152, 16.599], [4.953, 7.87, 17.406], [8.027, 4.141, 22.587], [9.792, 7.107, 17.045], [6.558, 0.766, 21.175], [7.394, 5.761, 18.036], [0.912, 2.291, 19.767], [6.789, 2.58, 23.07], [9.42, 5.874, 22.599], [3.945, 0.768, 21.226], [4.146, 5.856, 23.11], [8.963, 7.82, 15.354], [2.82, 0.964, 22.872], [1.818, 5.067, 14.91], [1.595, 1.507, 11.834], [8.565, 1.164, 12.702], [4.743, 5.905, 19.311], [8.793, 3.838, 12.906], [5.208, 0.735, 14.296], [1.605, 8.966, 13.738], [3.256, 9.119, 16.602], [9.144, 6.211, 14.186], [5.311, 7.596, 13.717], [0.474, 5.133, 12.548], [3.784, 7.841, 11.563], [0.697, 7.821, 15.037], [1.554, 2.312, 15.554], [1.921, 6.602, 19.943], [0.412, 1.882, 17.45], [6.728, 0.824, 18.132], [8.497, 3.362, 15.84], [8.938, 0.802, 18.51]]}, "run_times": ["melt and quench of 2 cells with the learned potential PET-MAD, 64 runs (162 atoms): 1,955 to 5,903 s each on 4 vCPUs (AMD EPYC, Intel Xeon).", "r²SCAN relaxation, 127 runs (162 atoms): 81 to 926 s each on 16 vCPUs (AMD EPYC, Intel Xeon).", "HSE06 single point, 4 runs (162 atoms): 489 to 983 s each on 16 vCPUs (AMD EPYC, Intel Xeon)."]}